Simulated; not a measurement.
{"formula": "Sc3AgGa", "space_group": "Cmcm", "property": "magnetic moments under pressure", "method": {"name": "r²SCAN, from cells of slightly less and more volume with the shape and atoms relaxed, at 0 K", "program": "dft", "known_error": "In our tests of r²SCAN on three strongly magnetic metals, the net moment's fall with pressure was within 12% of the measured one in two of them, but three times too small in YFe₂, and in 29 crystals whose d ln m/d ln V was 1 or more, another meta-GGA found no magnetic order in half, and typically differed by a factor of two in the rest."}, "notes": ["The remaining notes are on the crystal's structure and ground state.", "r²SCAN can give a metal moments that are too large, or that the real one lacks, and can choose the wrong order."], "caution": "The crystal's structure or ground state is in some doubt; see the notes after the results.", "values": {"log_moment_slope_with_log_volume": -0.27, "hydrostatic_bulk_modulus_GPa": 78.0}, "structure": {"cell": {"a": 4.803, "b": 17.84, "c": 4.804}, "sites": [["Sc", "4c", 0, 0.0601, 0.25], ["Sc", "4c", 0, 0.2495, 0.25], ["Sc", "4c", 0, 0.4383, 0.25], ["Ag", "4c", 0, 0.6524, 0.25], ["Ga", "4c", 0, 0.8457, 0.25]], "relaxed_in": "r²SCAN", "starting_structure": "a calculated one from the Alexandria database"}, "ground_state": {"method": "r²SCAN", "program": "dft", "energy_above_hull_meV_per_atom": 48, "magnetic_order": "ferromagnetic", "kind_of_order_is_decided_in_this_method": false}, "notes_on_the_results": {"notes": ["With 2% less and more volume (steps of 0.02 in ln V), and the shape and atoms relaxed, in the same magnetic order, the pressure changes by +1.62 and −1.50 GPa, which is a bulk modulus of 78.0 GPa. Each 1% of volume changes a by 0.30%, b by 0.40% and c by 0.30%.", "The integral of the spin density's size, which is 0.33 μB per atom, changes by +0.57% when squeezed and by −0.49% when stretched, so d ln m/d ln V is −0.27. The net moment changes by +0.015 and −0.013 μB per formula unit.", "The remaining notes are on the crystal's structure and ground state.", "The magnetic order is undecided, since the lowest states are too close to rank with confidence."]}, "run_times": {"this_property": ["r²SCAN relaxation in a fixed cell, 6 runs (10 atoms, 400 k-points, spin-polarised): from 32 s (2 steps) to 76 s (3 steps) on 16 vCPUs (Intel Xeon), summing to 5.8 min."]}}